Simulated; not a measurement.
{"material": "amorphous Al₆₂La₃₈ oxide", "nominal_atomic_percent": {"Al": 24.8, "La": 15.2, "O": 60.0}, "how_its_cells_were_made": "The learned potential PET-MAD-S 1.6 cooled 6 melts of about 100 atoms (starting temperature 3300 to 3800 K) at 74 to 84 K/ps, with its pressure corrected to DFT's, to 45% of their starting temperature, and then to 300 K in a few ps. VASP, in r²SCAN+rVV10 without spin, then relaxed each glass's atoms and volume at 0 K. Springs kept the hot anions from pairing. So fast a quench leaves more disorder than a real glass has, and the composition may really crystallise or unmix.", "cell": "Number 1 of 6. One cell's values scatter about the glass's.", "atoms_in_the_cell": {"Al": 25, "La": 15, "O": 60}, "structure": {"method": "A learned potential's quench, last relaxed in r²SCAN+rVV10 by our DFT code.", "cubic_cell_side_angstrom": 11.026, "positions_angstrom": {"Al": [[10.59, 3.01, 9.64], [9.28, 7.53, 7.05], [8.42, 4.72, 7.62], [9.89, 5.59, 0.22], [9.88, 8.17, 4.29], [1.73, 0.67, 9.65], [0.99, 6.28, 2.0], [9.17, 1.89, 1.31], [4.56, 3.44, 1.66], [4.31, 8.56, 9.77], [0.69, 1.68, 4.76], [6.89, 2.74, 3.11], [8.48, 0.16, 8.75], [10.48, 10.71, 3.29], [7.12, 5.35, 1.61], [9.75, 2.5, 6.92], [6.57, 2.83, 5.97], [7.79, 8.41, 2.54], [4.95, 9.29, 3.77], [1.5, 7.83, 4.4], [3.93, 8.52, 6.46], [3.85, 2.46, 10.1], [2.47, 4.45, 3.92], [1.83, 4.86, 10.35], [9.58, 9.9, 0.47]], "La": [[6.97, 3.2, 10.23], [5.31, 0.11, 8.14], [4.77, 5.39, 8.03], [9.77, 4.84, 3.82], [6.22, 6.34, 4.73], [2.01, 9.88, 1.74], [0.79, 8.07, 9.79], [7.5, 7.63, 9.97], [3.79, 1.11, 4.67], [0.8, 5.47, 6.86], [7.88, 10.72, 5.22], [0.45, 10.12, 6.71], [1.18, 2.55, 1.65], [4.15, 6.72, 1.35], [6.05, 10.96, 0.96]], "O": [[10.29, 6.24, 1.8], [0.11, 4.36, 10.71], [9.41, 8.84, 5.87], [1.15, 10.24, 8.89], [7.36, 4.48, 3.14], [7.46, 10.62, 7.4], [1.02, 2.23, 9.27], [5.68, 4.61, 0.94], [9.38, 2.27, 10.64], [4.98, 6.93, 9.93], [10.15, 0.56, 4.84], [8.05, 3.09, 6.91], [2.18, 5.48, 8.77], [9.8, 6.83, 10.07], [4.64, 7.62, 3.51], [4.14, 10.5, 2.77], [5.93, 4.45, 5.96], [0.06, 9.04, 0.75], [9.14, 5.8, 6.44], [5.15, 2.51, 3.08], [9.82, 0.28, 1.6], [9.14, 9.5, 3.31], [10.8, 3.07, 5.61], [3.64, 4.64, 2.61], [9.26, 10.01, 9.78], [0.46, 9.24, 3.95], [2.3, 8.38, 5.83], [4.86, 2.06, 0.49], [7.43, 2.06, 4.59], [1.77, 0.77, 5.84], [2.05, 7.45, 2.77], [8.02, 9.2, 0.95], [9.98, 3.85, 8.2], [0.04, 6.83, 4.67], [2.49, 5.28, 5.43], [10.98, 7.62, 7.61], [0.96, 0.71, 3.13], [3.43, 0.97, 9.32], [5.38, 1.6, 6.29], [7.19, 5.08, 8.76], [2.11, 2.72, 4.04], [7.46, 1.93, 1.64], [9.74, 0.98, 7.74], [7.1, 0.92, 9.67], [8.3, 4.93, 0.44], [6.74, 7.04, 1.78], [1.03, 4.8, 2.95], [10.02, 2.96, 2.38], [7.8, 7.75, 7.86], [4.73, 9.81, 5.47], [1.82, 6.2, 0.45], [1.75, 0.69, 0.4], [4.93, 7.09, 6.43], [3.91, 9.05, 8.13], [6.61, 9.56, 3.32], [4.93, 3.27, 9.01], [8.43, 7.17, 3.79], [3.11, 8.64, 0.02], [2.9, 3.64, 0.04], [5.65, 9.61, 10.21]]}}, "density": {"method": "The volume that VASP's r²SCAN+rVV10 gave after the learned potential's quench.", "known_error": "It was 4% from the measured density (root mean square) in 45 oxide glasses and dense films.", "g_per_cm3": 4.61}, "thermal_conductivity": {"method": "Calculated by the harmonic theory of Allen and Feldman, in r²SCAN+rVV10 without spin, by our plane-wave PAW DFT code. That relaxed the cell's atoms again at its volume, to 0.003 eV/Å, and found its force constants by perturbation theory, at 500 eV and Γ. They were interpolated to 4×4×4 wavevectors, with the long-ranged forces of the Born charges. A mode's diffusivity sums its couplings to the others by the heat flux, and we gave that sum's delta function a Gaussian's standard deviation of 1.2 meV, which is four spacings of the lower half of the modes. The modes have Bose–Einstein statistics, and the structure is frozen at every temperature. Anharmonicity, the long free paths of sound waves, any electrons' heat and a film's interfaces are left out.", "known_error": "It usually reads low, and it failed its check on films. For about 55 bulk oxide glasses at room temperature, it gave a median 0.8 of the measured value, and 0.65 to 1.1 for eight in ten. About a quarter of those were measured as diffusivities, which we multiplied by our own heat capacities. For 19 oxide and nitride films the median was 0.8 too, but that range was 0.5 to 1.6, and it predicted the changes between one laboratory's films no better than assuming none. In–Zn and In–Ga–Zn oxides read 0.45 to 0.75, and no oxide of Hf or Zr could be checked. Other temperatures are nearly unchecked, and the cold values can be much lower still, as Si₃N₄'s was at 100 K.", "cautions": ["Some of these results are doubtful; see the notes after them."], "at_300_k_w_per_m_k": 0.838, "along_x_y_and_z_at_300_k_w_per_m_k": [0.853, 0.815, 0.846], "by_temperature_w_per_m_k": {"100 K": 0.405, "150 K": 0.57, "200 K": 0.69, "250 K": 0.776, "300 K": 0.838, "400 K": 0.917, "500 K": 0.963, "600 K": 0.99}, "notes_on_the_results": {"cautions": ["In this cell, some interpolated modes away from Γ are imaginary, and are left out."]}}, "dielectric_response": {"method": "Perturbation theory in r²SCAN+rVV10 by our DFT code, on a shifted 2×2×2 mesh, with the ions' part from the harmonic modes at Γ. One soft mode can dominate that part in a cell.", "known_error": "These weren't themselves checked against measurements. In 356 oxide cells both constants were a median 2% above those of a method in VASP, whose static constant erred by about 25% against measured oxides. That one was 1.6 to 1.8 times too high for five of nine films with much La or Zr, and only 0.4 to 0.6 of the four highest measured constants, those of Nb₂O₅, SrTa₂O₆, LaLuO₃ and a bismuth borate.", "electronic_dielectric_constant": 3.38, "static_dielectric_constant": 17.9, "mean_born_charges_e": {"Al": 2.68, "La": 3.98, "O": -2.11}}, "run_times": ["r²SCAN+rVV10 relaxation, perturbation theory with a field and Allen–Feldman sums in our DFT code (100 atoms): 445 s on 16 vCPUs (AMD EPYC)."]}